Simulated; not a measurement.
{"formula": "FeCo3Pt", "space_group": "P2_1/m", "property": "plasma frequency and Fermi velocity", "method": {"name": "r²SCAN", "program": "The DFT code and BoltzTraP2 26.3.1", "known_error": "In our tests on 28 metals, its plasma frequencies missed the measured ones by 13% in the median and were mostly too high, most of all in the magnets Fe and FeSn, at 1.7 and 2.6 times the measured."}, "notes": ["BoltzTraP2 interpolated the bands from 3625 irreducible k-points. The sums over the Fermi surface are at 300 K, without spin–orbit coupling. The plasma frequency is Drude's, unscreened. All electrons are taken to have one mean free path λ, which isn't calculated. Correlations that make electrons heavier are left out.", "These are the figures of the magnetic order that is given, and can change much with that order.", "The remaining notes are on the crystal's structure and ground state.", "r²SCAN puts the magnetic metals Cr, Fe and Co too low in energy beside many of their compounds, so one that has been made can seem unstable, most of all where that element is among its competing phases.", "r²SCAN can give a metal moments that are too large, or that the real one lacks, and can choose the wrong order."], "values": {"plasma_frequency_eV": 5.38, "rms_fermi_velocity_1e5_m_per_s": 4.54, "resistivity_times_mean_free_path_1e-16_ohm_m2": 10.5, "lowest_plasma_frequency_eV": 5.21, "highest_plasma_frequency_eV": 5.6, "resistivity_times_mean_free_path_along_best_axis_1e-16_ohm_m2": 7.86, "resistivity_times_mean_free_path_along_worst_axis_1e-16_ohm_m2": 13.0, "spin_polarisation_of_current_percent": 66}, "structure": {"cell": {"a": 5.752, "b": 3.633, "c": 5.789, "beta": 91.13}, "sites": [["Fe", "2e", 0.179, 0.25, 0.0487], ["Co", "2e", 0.3612, 0.25, 0.4611], ["Co", "2e", 0.5467, 0.25, 0.8436], ["Co", "2e", 0.7279, 0.25, 0.2483], ["Pt", "2e", 0.9488, 0.25, 0.6641]], "relaxed_in": "r²SCAN", "starting_structure": "a calculated one from the Alexandria database"}, "ground_state": {"method": "r²SCAN", "program": "dft", "energy_above_hull_meV_per_atom": 102, "magnetic_order": "ferromagnetic"}, "notes_on_the_results": {"notes": ["The plasma frequency is 5.60 eV along b, 5.33 at 15° from the normal to the bc plane and 5.21 at 15° from c, with a root mean square of 5.38.", "The resistivity times λ is 7.86 × 10⁻¹⁶ Ω m² along b, 12.3 at 3° from [101] and 13.0 at 3° from [10−1], with a harmonic mean of 10.5.", "The mean plasma frequency is 4.91 eV for the majority spin and 2.21 eV for the minority spin, which add in squares. In these sums the two spins have 0.13 and 0.52 states per eV and atom, with root-mean-square velocities of 9.26 and 2.08 × 10⁵ m/s. With one relaxation time, the current's spin polarisation is 66%, in favour of the majority spin."]}, "run_times": {"this_property": ["r²SCAN single point with band energies, 20 runs (10 atoms, 672 k-points, spin-polarised): from 57 s (bands at 320 k-points) to 89 s (bands at 363 k-points) on 16 vCPUs (Intel Xeon), summing to 24 min.", "BoltzTraP2, band interpolation and Boltzmann transport, 3 runs (10 atoms, 18 bands): from 25 s (170 irreducible k-points) to 46 s (1,236 irreducible k-points) on 4 vCPUs (AMD EPYC), summing to 98 s.", "BoltzTraP2, band interpolation and Boltzmann transport (10 atoms, 18 bands, 3,625 irreducible k-points): 62 s on 32 vCPUs (Intel Xeon).", "Together these used 7.0 vCPU-hours."]}}